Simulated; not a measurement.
{"film": "amorphous In–Ga–Zn oxide (In:Ga:Zn = 2:1:2)", "defect": "an oxygen vacancy", "series": "Oxygen vacancies in amorphous In–Ga–Zn oxide (In:Ga:Zn = 2:1:2), from site to site", "method": "Plane-wave PAW DFT in our DFT code, at the one k-point (¼, ¼, ¼) and at the film's own fixed lattice. r²SCAN found the structures, with the middle of a smooth cutoff at 330 eV in the searches and then at 540 eV. HSE06, DD-PBE0 and HISS are single points at those structures, at 510 eV. DD-PBE0 has 1/ε∞ = 0.265 of exact exchange, by the film's calculated ε∞, and HISS is a double range-separated hybrid. An even number of electrons was relaxed without spin, and then tested for a lower magnetic state in r²SCAN, but in the hybrids only at saddles with a narrow gap. \"HSE06, relaxed\" is no single point, but has each structure converged again in HSE06. At each charge DFT relaxed starting structures about the site, and for a full shell that stayed there a learned potential proposed more. The lowest form at the site was taken, which needn't be the lowest in the cell. Where hops were searched, it then settled, step by step, into any lower minimum that it reaches with its electrons kept, either over less than 0.2 eV or, if that minimum is no hop away, by a way no higher than its lowest hop. Values are for the settled form unless they say otherwise. A vacancy lies at that O site of the perfect film which is left over when all O are matched to those by the least movement, so it can move while trapped electrons stay on some of the same metals. An ionised one often settles at another site, and its main level then includes that move. Annealing, which wasn't done, would let an ionised one find lower sites and the glass close up further about it, and so raise its levels. A formation energy has the Fermi level at the conduction edge, counts O from ½O₂ and H from ½H₂ at rest, and has Kumagai and Oba's correction for a charge's images. A level (q/q′) is the Fermi level at which those charges tie. Levels are counted from the same method's conduction edge in the perfect cell, with its atoms at rest, so a negative one is in the gap and a positive one in the band. That edge is at Γ, from a 2×2×2 mesh. Electrons that spread over more than a quarter of the atoms are the band's, and give no value. Atoms' shares and charges, lengths and harmonic wavenumbers are r²SCAN's. A free energy adds the ideal gas and three modes for each atom that comes or goes, and no other change in the film's vibrations or edges. To see whether the glass itself had relaxed, each full shell's form was undone, with any missing O put back in the best of up to 25 holes. A form one hop away wasn't, and may include such a gain. It's the end of one of the lowest few hops, and others may end lower. In, Ga and Zn count as bonded to O within 2.65, 2.35 and 2.5 Å, and to H within 2.45, 2.2 and 2.25. A bond to O is broken or made if it passes that by 0.15 Å on both sides. Coordinates are in Å from the O, the vacant site, the H or the middle of two H.", "film's_making": "The film is modelled by 7 cubic, periodic and stoichiometric cells of 161 atoms, with no surface and no hydrogen of their own. A learned potential cooled each from a melt, at 10 K/ps from 1,900 to 700 K, at no pressure. 1 more of this film's cells was dropped for beginning to crystallise. r²SCAN relaxed the cells to zero pressure, though a cube keeps a shear stress of about 1 GPa, and aged them: it put a vacancy (neutral, and +2) or a proton at each O, or a hydride beside each metal atom, relaxed, undid that and relaxed again, and kept any form that was over 0.04 eV lower with no O–O or metal–metal bond. A wider search can still find lower ones. A sputtered or ALD film isn't made so, and its structure may differ.", "known_errors": "At 34 sites r²SCAN's search was repeated with twice the effort and another seed. Of their 60 forms, 49 kept their energy within 0.05 eV. Seven came out lower, by up to 0.4 eV (about 30% of r²SCAN's gap), and four higher, by up to 0.75. Forms in five compositions were relaxed again in cells eight times as large, in r²SCAN at the lower cutoff and with no new search. Some bare vacancies then gave their electrons to the band, and fell by 0.4 to 1.5 eV (30% of r²SCAN's gap or more), so the small cell can hold forms that a film wouldn't. They were all three neutral ones whose filled level lay within 0.3 eV of the conduction edge, three of 13 from there to 0.7, and seven of nine at +1 within 0.6, but none of 13 deeper forms. With electrons kept at the defect, 39 levels moved by 0.05 eV (root mean square; 4% of that gap), and 81 formation energies by 0.06, but 20 others, in which more than five atoms move over 0.5 Å, by 0.18 (15%). At the same structures, 16 r²SCAN levels differed in VASP by 0.04 eV, and 40 formation energies by 0.07 (root mean squares; 3 and 5% of the gap). From each method's conduction edge, 29 levels lay on average 0.57 eV higher in r²SCAN than in the RPA with G₀W₀'s edge, and 0.40 higher in HSE06 (19 and 14% of G₀W₀'s gap). DD-PBE0's and HISS's differed from the RPA's by 2 and 5% of it (root mean squares), though their gaps are 17% wider. Where the ionised vacancy barely stays at its site, how far it settles depends on the search. ", "lab_check": "We found no measured thermodynamic level or formation energy of this defect in an amorphous film, so those and their trends with composition are unchecked. In crystalline ZnO, each method makes the vacancy deep, with no stable +1 charge, as is observed. Its filled level's depth there was 32% (1.0 eV) less than its absorption peak's energy in HSE06, which misses our bar of 0.8 eV, and 9 to 11% less in DD-PBE0 and HISS. With no bar set, 53 neutral vacancies' filled levels in amorphous InGaZnO₄ were compared with the mean optical depths of states in two sorts of transistor, which were put down to vacancies only by comparison with DFT. On average HSE06's were 17 and 31% too shallow, DD-PBE0's 36 and 13% too deep, and HISS's within 15%. HSE06's gap of amorphous InGaZnO₄ is 21% under measured ones, and DD-PBE0's and HISS's are 8 to 9% over.", "cell": {"atoms": "In28 Ga14 Zn28 O91", "side_Å": 12.72, "film's_density_g/cm³": 6.03}, "site": "cell 4, site 93 (InZn3), an O that was chosen at random, apart from its cell's others, but its defect then led to a lower form of the cell, in which it needn't be a typical one", "that_O_in_the_perfect_film": {"its_metals_(and_how_many_O_each_has)": "Zn at 1.90 Å (4 O), Zn at 1.93 Å (4 O), Zn at 2.06 Å (4 O), In at 2.20 Å (5 O)", "Bader_charge_e": -1.27, "electron's_potential_energy_over_the_mean_at_O_eV": -0.1, "atoms_within_3.5_Å_xyz": "O 0.00 0.00 0.00; Zn 1.37 -0.64 1.14; Zn -1.05 1.36 0.89; Zn 1.31 1.51 -0.46; In -0.76 -1.98 -0.57; O 2.81 0.23 -0.16; O -2.11 -0.91 -1.69; O 0.39 2.67 1.07; O -1.20 -2.24 1.51; O 1.95 0.55 2.56; O -0.01 0.64 -3.22; O -2.09 0.73 2.55; O -2.71 2.02 0.27; O 0.80 -3.23 -0.84; O 1.67 -2.25 2.02"}, "cell's_gap_eV": {"r²SCAN": 1.27, "HSE06": 2.36, "DD-PBE0": 3.2, "HISS": 3.3, "HSE06, relaxed": 2.42}, "calculated_static_permittivity_in_the_correction": 13.2, "charges": [{"charge": "+2", "starting_structures": "28, of which 2 went to another place or bonding", "film's_change": {"furthest_move": "Zn by 2.11 Å", "move_over_0.5_Å": "3 Zn, 1 In, 6 O and 1 Ga", "bonds_broken": "1 In–O and 4 Zn–O", "bonds_made": "3 In–O, 1 Ga–O and 4 Zn–O"}, "atoms_within_3.5_Å_xyz": "Zn 1.23 -0.64 1.09; Zn -0.86 2.51 -0.03; O -1.23 -2.07 1.38; O -1.96 -1.05 -1.69; O 2.85 -0.42 0.01; O -2.48 1.61 -0.09; O 1.76 0.66 2.43; In -0.71 -2.67 -1.48; O -0.04 0.62 -3.10; O 1.65 2.49 -1.58; O 0.40 3.16 1.15; O 1.59 -2.15 2.17; Zn -1.52 -0.99 2.97", "formation_energy_eV": {"r²SCAN": 2.55, "HSE06": 2.92, "DD-PBE0": 3.7, "HISS": 4.24, "HSE06, relaxed": 2.95}, "of_which_the_images'_correction_in_r²SCAN_eV": 0.22, "a_lower_form_one_hop_away": {"hop": "the vacancy moves", "barrier_in_r²SCAN_eV": 1.29, "formation_energy_eV": {"r²SCAN": 2.51, "HSE06": 2.8, "DD-PBE0": 3.58, "HISS": 4.11, "HSE06, relaxed": 2.85}}}, {"charge": "+1", "starting_structures": "4, of which 1 gave electrons to the conduction band", "trapped_electrons": {"of_the_highest_filled_level": "Zn with 3 O has 27% (and gains 0.37 e), Zn with 3 O has 12% (and gains 0.15 e), In with 4 O has 6% (and gains 0.12 e)", "closest_of_those_metals": "Zn–Zn at 2.81 Å, against 3.15 in the perfect film"}, "film's_change": {"furthest_move": "Zn by 1.90 Å", "move_over_0.5_Å": "1 Zn, 1 In, 3 O and 1 Ga", "bonds_broken": "2 In–O and 3 Zn–O", "bonds_made": "2 In–O, 1 Ga–O and 4 Zn–O"}, "trapped_electrons'_Kohn–Sham_level_eV": {"r²SCAN": -0.53, "HSE06": -1.02, "DD-PBE0": -1.78, "HISS": -1.53, "HSE06, relaxed": -1.04}, "formation_energy_eV": {"r²SCAN": 3.44, "HSE06": 3.61, "DD-PBE0": 4.04, "HISS": 4.62, "HSE06, relaxed": 3.65}, "of_which_the_images'_correction_in_r²SCAN_eV": 0.09}, {"charge": "0", "starting_structures": "32", "trapped_electrons": {"of_the_highest_filled_level": "Zn with 3 O has 17% (and gains 0.49 e), Zn with 3 O has 16% (and gains 0.37 e), In with 4 O has 9% (and gains 0.29 e)", "closest_of_those_metals": "Zn–Zn at 2.45 Å, against 3.15 in the perfect film"}, "film's_change": {"furthest_move": "Zn by 1.14 Å", "move_over_0.5_Å": "1 Zn and 1 O", "bonds_broken": "1 In–O and 1 Zn–O", "bonds_made": "1 In–O and 3 Zn–O"}, "atoms_within_3.5_Å_xyz": "Zn 1.14 -0.31 0.94; Zn -0.83 1.13 0.69; In -0.68 -1.88 -0.34; O 2.73 0.48 -0.13; O -2.01 -0.98 -1.66; O 0.36 2.72 1.11; O -2.50 1.69 0.05; Zn 1.96 2.38 -0.04; O 1.63 -2.01 1.69; O -1.22 -2.40 1.66; O 0.04 0.57 -3.17; O 1.90 0.61 2.54; O -2.06 0.72 2.54; O 0.61 -3.33 -0.88", "trapped_electrons'_Kohn–Sham_level_eV": {"r²SCAN": -0.76, "HSE06": -1.39, "DD-PBE0": -2.16, "HISS": -1.93, "HSE06, relaxed": -1.43}, "formation_energy_eV": {"r²SCAN": 3.17, "HSE06": 3.06, "DD-PBE0": 3.11, "HISS": 3.59, "HSE06, relaxed": 3.05}}], "level_(+2/0)_from_the_conduction_edge_eV": {"r²SCAN": 0.31, "HSE06": 0.07, "DD-PBE0": -0.29, "HISS": -0.32, "HSE06, relaxed": 0.05}, "that_level_with_the_lower_forms_one_hop_away_eV": {"r²SCAN": 0.33, "HSE06": 0.13, "DD-PBE0": -0.23, "HISS": -0.26, "HSE06, relaxed": 0.1}, "stable_charge_at_the_conduction_edge,_before_any_hop": {"r²SCAN": "+2", "HSE06": "+2", "DD-PBE0": "0", "HISS": "0", "HSE06, relaxed": "+2"}, "those_methods_agree_on_it": false, "levels_with_every_charge_at_the_chosen_site_eV": {"(+2/+1)": {"r²SCAN": 0.89, "HSE06": 0.69, "DD-PBE0": 0.34, "HISS": 0.39, "HSE06, relaxed": 0.7}, "(+1/0)": {"r²SCAN": -0.27, "HSE06": -0.55, "DD-PBE0": -0.93, "HISS": -1.03, "HSE06, relaxed": -0.6}}, "correlation_energy_U_there,_the_second_electron's_level_less_the_first's_eV": {"r²SCAN": -1.16, "HSE06": -1.24, "DD-PBE0": -1.28, "HISS": -1.42, "HSE06, relaxed": -1.3}, "notes": ["Adding this defect and undoing it lowered the cell by 0.12 eV in r²SCAN, so the search began again from the lower cell, in which the chosen O may have moved, and all values are counted from that.", "At charge +2, the film doesn't go back once the defect is undone, but in r²SCAN stays 0.09 eV over where it began.", "At charge +1, in r²SCAN, the highest filled level lies over the conduction edge or within 0.6 eV of it, so in a larger cell the band may take its electrons."], "note_on_the_runs": "A run of rough relaxations has up to four, with the time of all and the steps of the longest.", "run_times": ["rough r²SCAN relaxations of a search, in our DFT code, 71 runs (160 to 161 atoms): 33 to 732 s each on 8 vCPUs (AMD EPYC).", "relaxations with a learned potential, and not DFT, 4 runs (160 atoms): 5 to 8 s each on one shared H100.", "r²SCAN relaxation and single point, in our DFT code, 5 runs (160 to 161 atoms): 199 to 571 s each on 8 vCPUs (AMD EPYC, Intel Xeon).", "single points in HSE06, DD-PBE0, HISS, with the search for lower states, in our DFT code, 3 runs (160 to 161 atoms): 44 to 56 s each on one H200.", "HSE06 relaxation and single point, in our DFT code, 3 runs (160 to 161 atoms): 26 to 31 s each on one H200.", "rough r²SCAN relaxations of a search, in our DFT code, 2 runs (160 atoms): 193 to 484 s each on 4 vCPUs (AMD EPYC, Intel Xeon).", "single points in HSE06, DD-PBE0, HISS, with the search for lower states, in our DFT code (160 atoms): 75 s on one H100.", "HSE06 relaxation and single point, in our DFT code (160 atoms): 902 s on 16 vCPUs (AMD EPYC).", "the molecule O₂ in each method, in our DFT code (2 atoms): 48 s on one H200.", "r²SCAN force constants by finite differences, in our DFT code (161 atoms): 246 s on 8 vCPUs (AMD EPYC).", "single points in r²SCAN, HSE06, DD-PBE0, HISS, with the search for lower states, in our DFT code (161 atoms): 128 s on one H200.", "single points in HSE06, with the search for lower states, in our DFT code (161 atoms): 34 s on one H200.", "r²SCAN relaxation and single point, in our DFT code (161 atoms): 18 s on one H200."]}